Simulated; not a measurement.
{"formula": "Fe2Ni", "space_group": "P-3m1", "property": "relaxed structure and formation energy", "method": {"name": "r²SCAN", "program": "dft", "known_error": "On magnetic metals in our tests, it missed measured formation enthalpies by 0.08 eV per atom and volumes by 2% on average. Its competing phases and elements may have used any of our builds. Put on one zero, their energies agreed within 0.13 meV per atom in nine of ten, but about one magnetic run in fifty ended in another state."}, "notes": ["A learned potential took the relaxation's first steps, and DFT finished it. No distortion of lower symmetry was looked for, except any that an order of spins or orbitals brings, so the crystal may be unstable against one.", "The hull is built from a list of measured and predicted phases of these elements, in the same method. Most of those were relaxed by a learned potential and then loosely by DFT, which in a few left the potential's cell as it was.", "In our tests the cohesive energies of 22 transition metals missed by 0.4 eV per atom on average, and a compound carries its elements' errors in proportion.", "The states at the Fermi level are averaged over about 0.1 eV.", "The formation energy is relative to ferromagnetic bcc Fe and ferromagnetic fcc Ni.", "r²SCAN puts the magnetic metals Cr, Fe and Co too low in energy beside many of their compounds, so one that has been made can seem unstable, most of all where that element is among its competing phases. In our tests, the formation energies of CoSb, Co₂P, Zr₂Co, HfCo₂, FeGe, FeSi and Cr₃Si lay about 0.1 to 0.2 eV per atom above measured ones, but those of Pt's alloys with Cr or Fe (CrPt₃, FePt, FePt₃ and Fe₃Pt) lay about as far below.", "r²SCAN can give a metal moments that are too large, or that the real one lacks, and can choose the wrong order."], "values": {"formation_energy_eV_per_atom": 0.002, "energy_above_hull_meV_per_atom": 81, "cohesive_energy_eV_per_atom": 4.66, "band_gap_eV": 0.0, "states_at_fermi_level_per_eV_per_atom": 0.98, "unenhanced_sommerfeld_coefficient_mJ_per_K2_per_mol_of_atoms": 2.31, "density_g_per_cm3": 8.23, "volume_Å3_per_atom": 11.46, "magnetic_order": "ferromagnetic", "kind_of_order_is_decided_in_this_method": true, "net_moment_μB_per_formula_unit": 6.4, "dimensions_of_bonding": 3, "is_polar": false, "nearest_neighbours_Å": {"Fe–Fe": 2.46, "Ni–Ni": 2.46}, "neighbours": {"Fe": "8 Fe (5 at 2.46 and 3 at 2.85 Å) and 6 Ni (3 at 2.46 and 3 at 2.84 Å)", "Ni": "2 Ni at 2.46 Å and 12 Fe (6 at 2.46 and 6 at 2.84 Å)"}, "lowest_mixture_of_other_formulas": [{"formula": "FeNi", "space_group": "P4/mmm", "share_of_atoms": 0.571, "formation_energy_eV_per_atom": -0.105, "structure_is_from": "the Materials Project"}, {"formula": "Fe8Ni", "space_group": "I4/mmm", "share_of_atoms": 0.429, "formation_energy_eV_per_atom": -0.044, "structure_is_from": "Alexandria"}], "energy_above_that_mixture_meV_per_atom": 81}, "structure": {"cell": {"a": 4.018, "c": 2.459}, "sites": [["Fe", "2d", "1/3", "2/3", 0.3356], ["Ni", "1a", 0, 0, 0]], "relaxed_in": "r²SCAN", "before_relaxation": {"source": "a calculated one from the Alexandria database", "space_group": "P-3m1", "cell": {"a": 4.031, "c": 2.459}, "sites": [["Fe", "2d", "1/3", "2/3", 0.3435], ["Ni", "1a", 0, 0, 0]]}}, "notes_on_the_results": {"notes": ["Another structure of this formula, one from Alexandria in space group Cmcm, lies 43 meV per atom below the crystal. That structure has a formation energy of −0.042 eV per atom and 11.6 Å³ per atom, and is listed with 6 atoms in its primitive cell. On its own mesh of k-points, that structure's gap is zero in r²SCAN."]}, "run_times": {"relaxation_and_ground_state": ["The learned potential PET-OMat, first guess at the structure, which DFT may not use (3 atoms): 12 s on 4 vCPUs (AMD EPYC).", "r²SCAN single point, 15 runs: from 5 s (3 atoms, 1,050 k-points, light settings) to 55 s (6 atoms, 576 k-points, spin-polarised, light settings) on 4 vCPUs (Intel Xeon), summing to 4.4 min.", "r²SCAN single point, 3 runs (spin-polarised): from 7 s (12 atoms, 288 k-points, light settings) to 13 s (12 atoms, 675 k-points) on 16 vCPUs (AMD EPYC), summing to 27 s.", "r²SCAN relaxation (3 atoms, 1,125 k-points, spin-polarised, 5 steps): 17 s on 4 vCPUs (Intel Xeon).", "r²SCAN relaxation, 10 runs (spin-polarised): from 6 s (6 atoms, 600 k-points, 5 steps) to 25 s (6 atoms, 576 k-points, 23 steps) on 16 vCPUs, summing to 2.5 min.", "r²SCAN single point with band energies (3 atoms, 6,561 k-points, bands at 642 k-points, spin-polarised): 10 s on 16 vCPUs (AMD EPYC).", "Together these used 69 vCPU-minutes."]}}